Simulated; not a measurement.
{"formula": "Pb2LaSbO6", "space_group": "R-3", "property": "Bader charges", "method": {"name": "r²SCAN, with Bader's analysis of the density", "program": "our DFT code", "known_error": "In our tests on over 100 crystals, our DFT code's and VASP's mean charges of an element differed by 0.01 e in the median, and by about 0.3 e at most, in perchlorates, where our DFT code's match a calculation with all the electrons."}, "notes": ["A Bader charge is not an oxidation state: in a salt it's usually smaller, and in an alloy it also counts how the atoms share the space.", "Our own script averages the atoms' charges, and gives any maximum of the density on a bond between two like atoms of a non-metal or metalloid to those atoms.", "The values leave out spin–orbit coupling.", "The remaining notes are on the crystal's structure and ground state.", "The gap in r²SCAN is typically 20 to 30% too narrow, by our tests.", "With spin–orbit coupling a gap in r²SCAN is usually too narrow, so it needn't be nearer the real one than the gap without."], "caution": "The crystal's structure or ground state is in some doubt; see the notes after the results.", "structure": {"cell": {"a": 6.214, "c": 14.032}, "sites": [["Pb", "6c", 0, 0, 0.2729], ["La", "3a", 0, 0, 0], ["Sb", "3b", 0, 0, 0.5], ["O", "18f", 0.0534, 0.4499, 0.254]], "relaxed_in": "r²SCAN", "starting_structure": "a calculated one, made by putting other elements into a structure from the Materials Project or the Crystallography Open Database and relaxing it with the learned potential PET-OMat"}, "values": {"mean_charges_e": {"Pb": 1.35, "La": 2.17, "Sb": 3.03, "O": -1.32}, "mean_basin_volumes_Å3": {"Pb": 22.3, "La": 18.4, "Sb": 9.0, "O": 14.1}}, "ground_state": {"method": "r²SCAN", "program": "our DFT code", "energy_above_hull_meV_per_atom": 42, "magnetic_order": "none"}, "notes_on_the_results": {"notes": ["The remaining notes are on the crystal's structure and ground state.", "Another structure of this formula, one built by analogy with a form of Pb₂TmSbO₆, in space group C2/c, lies 8 meV per atom below the crystal."]}, "run_times": {"this_property": ["Our DFT code, r²SCAN single point with Bader charges (10 atoms, 7×7×7 k-mesh): 26 s on 4 vCPUs (Intel Xeon)."]}}